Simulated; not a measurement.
{"formula": "FeRh3Sb8", "space_group": "P2/m", "property": "orbital make-up of the electronic states", "method": {"name": "r²SCAN, with Löwdin's projections of the states", "program": "our DFT code", "known_error": "In our tests on 61 crystals, our DFT code and VASP agreed within 0.05 eV on a centre and 1 point on a share nine times in ten, but another choice of orbitals often changes a share by 10 to 60% of itself, and typically moves a centre by 0.1 eV, or by 0.3 for an early metal's d and 0.7 for a metal's p."}, "notes": ["Our DFT code projects the states on free atoms' orbitals, made orthogonal by Löwdin's method, and our own script averages over energy, so counts and shares are approximate.", "A shell's centre is the mean energy of the middle 80% of its filled states, over all its element's atoms, and its marks are the means around their 10% and 90% points. Its count includes its share of the bonds, so a formally empty shell has one too.", "Energies are from the Fermi level, and states are counted down to −12 eV, or −17 for Sb 5s and Sb 5p. A shell may have gaps between its marks, so its centre is a mean and needn't be a level. Weight in a distant band can pull a mark far out, and the centre too.", "Densities of states are of both spins, and are converged to about 5%, except beside narrow peaks and in dips. Those at the Fermi level are averaged over about 0.1 eV, so beside a steep edge they take in its tail.", "The rest of the states lies in shells that aren't named, such as most elements' outer s, or in no orbital, as between the atoms. Most metals' empty p shells aren't projected on, so their neighbours' counts and shares take in part of that weight.", "These states are calculated without spin–orbit coupling, which would split Sb 5p.", "The remaining notes are on the crystal's structure and ground state.", "r²SCAN puts the magnetic metals Cr, Fe and Co too low in energy beside many of their compounds, so one that has been made can seem unstable, most of all where that element is among its competing phases.", "r²SCAN can give a metal moments that are too large, or that the real one lacks, and can choose the wrong order."], "structure": {"cell": {"a": 5.671, "b": 3.564, "c": 13.175, "beta": 89.93}, "sites": [["Fe", "1a", 0, 0, 0], ["Rh", "1c", 0, 0, 0.5], ["Rh", "2n", 0.4999, 0.5, 0.2493], ["Sb", "2m", 0.1962, 0, 0.3186], ["Sb", "2m", 0.194, 0, 0.8198], ["Sb", "2n", 0.3, 0.5, 0.0687], ["Sb", "2n", 0.3044, 0.5, 0.5692]], "relaxed_in": "r²SCAN", "starting_structure": "a calculated one, made by putting other elements into a structure from the Materials Project or the Crystallography Open Database and relaxing it with the learned potential PET-OMat"}, "values": {"filled_shells": {"Fe 3d": {"electrons_per_atom": 6.8, "centre_eV": -2.48, "lower_mark_eV": -4.1, "upper_mark_eV": -0.8}, "Rh 4d": {"electrons_per_atom": 8.4, "centre_eV": -2.86, "lower_mark_eV": -4.9, "upper_mark_eV": -1.3}, "Sb 5s": {"electrons_per_atom": 1.7, "centre_eV": -9.48, "lower_mark_eV": -11.4, "upper_mark_eV": -5.2}, "Sb 5p": {"electrons_per_atom": 3.2, "centre_eV": -3.23, "lower_mark_eV": -6.6, "upper_mark_eV": -0.9}}, "states_at_the_fermi_level_per_eV_per_atom": 0.23, "mean_states_per_eV_per_atom_in_ranges_from_the_fermi_level": {"−1.5 to 0 eV": 0.61, "−0.3 to 0 eV": 0.26, "0 to 0.3 eV": 0.26, "0 to 1.5 eV": 0.39}, "shares_at_the_fermi_level_percent": {"Sb 5p": 54, "Rh 4d": 23, "Fe 3d": 15, "Sb 5s": 5, "the rest": 4}, "states_at_the_fermi_level_per_eV_per_atom_of_its_element": {"Fe 3d": 0.4, "Rh 4d": 0.21, "Sb 5s": 0.017, "Sb 5p": 0.19}}, "ground_state": {"method": "r²SCAN", "program": "our DFT code", "energy_above_hull_meV_per_atom": 79, "magnetic_order": "antiferromagnetic"}, "notes_on_the_results": {"notes": ["Within 1.5 eV of the Fermi level the density of states, per eV and atom and averaged over about 0.1 eV, is highest (1.01) at the lower end of that range. Within 1.5 eV of the Fermi level it is lowest (0.23) at the Fermi level."]}, "run_times": {"this_property": ["Our DFT code, r²SCAN single point with density of states (24 atoms, 120 k-points, 630-point k-mesh for the density of states, spin-polarised): 4.3 min on 16 vCPUs (Intel Xeon)."]}}